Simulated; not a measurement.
{"formula": "Mg5(BO3)3F", "space_group": "Pnma", "property": "point defect", "of": {"defect": "Be on B's site", "site": ["B", "8d", 0.0743, 0.576, 0.0354]}, "method": {"name": "r²SCAN supercell at one k-point, searched from several starting structures in PBEsol, corrected for its size, and set against HSE06's band edges", "program": "VASP 6.6.1, with our DFT code for the band edges and the permittivity, and pydefect 0.10.1 for the correction", "known_error": "Twenty-four acceptors' levels were 0.26 eV from measured ones on average, and mostly too deep; formation energies were 0.5 eV off for Schottky and Frenkel pairs, nearly all in halides, and a like calculation of neutral oxygen vacancies was 0.8 eV off."}, "notes": ["Only the nearest neighbours are listed, so longer bonds may be left out.", "The remaining notes are on the crystal's structure and ground state.", "The gap in r²SCAN is typically 20 to 30% too narrow, by our tests."], "caution": "Some of these results are doubtful; see the notes after them.", "values": {"stable_charges": null, "transition_levels": null, "formation_energy_with_fermi_level_at_valence_band_top_eV": null, "formation_energy_with_fermi_level_in_mid_gap_eV": null}, "structure": {"cell": {"a": 10.046, "b": 14.822, "c": 4.528}, "sites": [["Mg", "4c", 0.0808, 0.25, 0.0027], ["Mg", "8d", 0.1312, 0.0571, 0.4996], ["Mg", "8d", 0.1515, 0.6487, 0.4891], ["B", "4c", 0.2223, 0.25, 0.4538], ["B", "8d", 0.0743, 0.576, 0.0354], ["O", "4c", 0.2537, 0.25, 0.7486], ["O", "8d", 0.0079, 0.1352, 0.8112], ["O", "8d", 0.0542, 0.5546, 0.7431], ["O", "8d", 0.1845, 0.5455, 0.194], ["O", "8d", 0.2007, 0.171, 0.2975], ["F", "4c", 0.4427, 0.25, 0.1849]], "relaxed_in": "r²SCAN", "starting_structure": "a calculated one from the Materials Project"}, "ground_state": {"method": "r²SCAN", "program": "our DFT code", "energy_above_hull_meV_per_atom": 0, "magnetic_order": "none"}, "notes_on_the_results": {"notes": ["Charges from +1 to −1 were calculated, in a supercell of 144 atoms whose images lie 9.1 Å apart. There, at one mean-value k-point, away from Γ, VASP relaxed ten defect structures with PBEsol, and then, with r²SCAN, the best at each charge that the defect held. A relaxation stops, often at its first step in the second functional, once it is predicted to gain under 4 meV more in the first or 8 meV in the second, and that gain is counted. One that runs out of steps may have up to 50 meV left. The size correction (after Kumagai and Oba) uses a static permittivity of 6.5 to 7.2 by axis. Of two sites it is on the one that is lowest at a charge of −1, by 0.09 eV in PBEsol. Its other charges were started only there, and on another site its levels may differ.", "The band edges are HSE06's, by our DFT code, 7.3 eV apart. Aligned by the mean electrostatic potential, HSE06's valence-band top lies 0.90 eV below r²SCAN's, and its conduction-band bottom 0.21 eV above r²SCAN's, whose gap is 6.15 eV with the supercell's settings. Unless it is said below, a deep level stays put while those edges move, so its depth changes by that edge's shift.", "The defect's levels aren't settled, since at a charge of +1 a run didn't finish or didn't settle.", "The study goes on without counting those runs of the defect, so none of the numbers below is settled. As the Fermi level rises through the gap, the defect's charge goes from 0 to −1. (0/−1) lies 2.30 eV above the valence-band top and 4.97 eV below the conduction-band bottom: its hole traps itself on a pair of O that were 2.57 Å apart. That comes from the closed shell's own orbital, counted from the band edge, which avoids the self-interaction that spreads such a carrier. This level moves with that edge, so HSE06's shift is no part of its depth. A missing state could only deepen the acceptor level.", "At a charge of −1, it has 3 O at 1.52 to 1.56 Å, where B had 3 O at 1.39 Å. At a charge of 0 the defect has the trapped hole. It is shared by two O, which close from 2.57 to 2.35 Å and hold 47% and 43% of its orbital.", "Formation energy, not settled: 0.29 eV with the Fermi level in mid-gap (1.63 eV at the valence-band top and −3.34 eV at the conduction-band bottom), under the conditions of growth that favour the defect most, with chemical potentials, counted from the elements at 0 K, of −4.86 eV for Be and −5.33 eV for B, in equilibrium with O₂ gas at 1000 K and 1 bar, solid Mg₃(BO₃)F₃ from the Materials Project, solid BeO from the Materials Project and solid MgO from the Materials Project. Where the energy is below zero, the defect would form until it had moved the Fermi level.", "At a charge of 0 the defect can capture an electron from the conduction-band bottom, which frees 4.97 eV. Its luminescence isn't settled, since its levels aren't, so these numbers are only for information. The atoms then move, by 1.9 amu^½ Å in mass-weighted distance, and give 1.59 eV to phonons, so the emission peaks at 3.37 eV. Of that relaxation, 0.38 eV is the correction for the cell's size, mostly for the ions' polarisation beyond it. The motion and its forces are only those within the cell. By the forces that set off that motion, the phonons' mean energy is 81 meV, and so the Huang–Rhys factor is 20. That makes the band 0.84 eV wide at half its height in the cold, and 0.88 eV at 300 K. The two states' parabolas cross 1.8 eV up, which is the classical barrier to capture without light. Any error in HSE06's gap passes into these energies.", "At a charge of +1 at least one starting structure didn't settle, or rearranged the whole cell, and is left out."]}, "run_times": {"this_property": ["Our DFT code, r²SCAN single point (72 atoms, 16 k-points): 11 s on 16 vCPUs (AMD EPYC).", "Our DFT code, HSE06 single point with band energies (72 atoms, 8 k-points, bands at 1 k-point): 3.1 min on 32 vCPUs (AMD EPYC).", "Our DFT code, r²SCAN single point with band energies (72 atoms, 32 k-points, bands at 4 k-points): 20 s on 16 vCPUs (AMD EPYC).", "Our DFT code, r²SCAN DFPT Γ-point phonons, permittivity and Born charges with their ground state (72 atoms, 16 k-points, further k-points of its own for the field's response): 5.1 min on 16 vCPUs (AMD EPYC).", "pydefect, finite-size charge corrections, 17 runs: 2 to 7 s each on 4 vCPUs, summing to 59 s.", "Its runs, timed or not, include those on the perfect crystal, and any on an element, but not those behind its hull of competing phases."]}}